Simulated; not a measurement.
{"formula": "IrCu5Ga2", "space_group": "Pbam", "property": "relaxed structure and formation energy", "method": {"name": "r²SCAN", "program": "dft", "known_error": "On alloys and other crystals with few anions or none in our tests, it missed measured formation enthalpies by 0.05 eV per atom and volumes by 1.5% on average. Its competing phases and elements may have used any of our builds. Put on one zero, their energies agreed within 0.13 meV per atom in nine of ten, but about one magnetic run in fifty ended in another state."}, "notes": ["A learned potential took the relaxation's first steps, and DFT finished it. No distortion of lower symmetry was looked for, except any that an order of spins or orbitals brings, so the crystal may be unstable against one.", "The values with spin–orbit coupling rest on a further run, with no atom moved. All the others leave it out.", "The hull is built from a list of measured and predicted phases of these elements, in the same method. Most of those were relaxed by a learned potential and then loosely by DFT, which in a few left the potential's cell as it was.", "In our tests the cohesive energies of 22 transition metals missed by 0.4 eV per atom on average, and a compound carries its elements' errors in proportion.", "The states at the Fermi level are averaged over about 0.1 eV.", "A label such as Cu1 counts that element's sites, in the structure's order.", "The formation energy is relative to fcc Ir, fcc Cu and α-Ga.", "Our list of phases has no other structure of this formula, so none was compared."], "values": {"formation_energy_eV_per_atom": -0.148, "energy_above_hull_meV_per_atom": 43, "cohesive_energy_eV_per_atom": 4.18, "band_gap_eV": 0.0, "states_at_fermi_level_per_eV_per_atom": 0.31, "unenhanced_sommerfeld_coefficient_mJ_per_K2_per_mol_of_atoms": 0.74, "density_g_per_cm3": 10.76, "volume_Å3_per_atom": 12.53, "magnetic_order": "none", "formation_energy_with_spin_orbit_eV_per_atom": -0.145, "band_gap_with_spin_orbit_eV": 0.0, "states_at_fermi_level_with_spin_orbit_per_eV_per_atom": 0.3, "dimensions_of_bonding": 3, "is_polar": false, "nearest_neighbours_Å": {"Cu–Cu": 2.52, "Cu–Ga": 2.55, "Ir–Ga": 2.56}, "neighbours": {"Ir": "4 Ga at 2.56 Å and 8 Cu (2 at 2.60, 2 at 2.66 and 4 at 2.69 Å) [cuboctahedron]", "Cu1": "6 Cu (2 at 2.52 and 4 at 2.63 Å), 2 Ir at 2.60 Å and 4 Ga at 2.62 Å [cuboctahedron]", "Cu2": "7 Cu (1 at 2.52, 2 at 2.54 and 4 at 2.60 Å), 4 Ga (2 at 2.60 and 2 at 2.67 Å) and 1 Ir at 2.66 Å [cuboctahedron]", "Cu3": "6 Cu (2 at 2.54, 2 at 2.60 and 2 at 2.63 Å), 4 Ga at 2.55 to 2.63 Å and 2 Ir at 2.69 Å [cuboctahedron]", "Ga": "10 Cu at 2.55 to 2.67 Å and 2 Ir at 2.56 Å [cuboctahedron]"}, "shortest_distances_of_other_pairs_Å": {"Ga–Ga": 3.51, "Ir–Ir": 3.72}, "lowest_mixture_of_other_formulas": [{"formula": "Cu", "share_of_atoms": 0.417}, {"formula": "Ir3Ga5", "space_group": "P-4n2", "share_of_atoms": 0.333, "formation_energy_eV_per_atom": -0.517, "structure_is_from": "the Materials Project"}, {"formula": "Cu5Ga", "space_group": "P-62m", "share_of_atoms": 0.25, "formation_energy_eV_per_atom": -0.075, "structure_is_by_analogy": true}], "energy_above_that_mixture_meV_per_atom": 43}, "structure": {"cell": {"a": 5.2, "b": 10.369, "c": 3.717}, "sites": [["Ir", "2a", 0, 0, 0], ["Cu", "2c", 0, 0.5, 0], ["Cu", "4g", 0.0125, 0.2566, 0], ["Cu", "4h", 0.2382, 0.6332, 0.5], ["Ga", "4h", 0.237, 0.8794, 0.5]], "relaxed_in": "r²SCAN", "before_relaxation": {"source": "a calculated one from the Alexandria database", "space_group": "Pbam", "cell": {"a": 5.272, "b": 10.556, "c": 3.737}, "sites": [["Ir", "2a", 0, 0, 0], ["Cu", "2c", 0, 0.5, 0], ["Cu", "4g", 0.0118, 0.2558, 0], ["Cu", "4h", 0.2388, 0.6325, 0.5], ["Ga", "4h", 0.2374, 0.879, 0.5]]}}, "notes_on_the_results": {"notes": ["No lower state came from starting with parallel or opposed spins."]}, "run_times": {"relaxation_and_ground_state": ["The learned potential PET-MAD, first guess at the structure, which DFT may not use (16 atoms): 15 s on 4 vCPUs (AMD EPYC).", "r²SCAN single point, 4 runs (16 atoms): from 17 s (48 k-points, spin-polarised) to 31 s (192 k-points, light settings) on 4 vCPUs (Intel Xeon), summing to 92 s.", "r²SCAN single point, 9 runs: from 8 s (16 atoms, 180 k-points, spin-polarised, light settings) to 97 s (32 atoms, 96 k-points, spin-polarised, light settings) on 16 vCPUs, summing to 4.4 min.", "r²SCAN relaxation, 2 runs (16 atoms): 15 s (180 k-points, 6 steps) and 29 s (440 k-points, 4 steps) on 16 vCPUs (Intel Xeon).", "r²SCAN single point with band energies (16 atoms, 216 k-points, bands at 225 k-points): 31 s on 16 vCPUs (Intel Xeon).", "r²SCAN single point with density of states (16 atoms, 96 k-points, 768-point k-mesh for the density of states): 28 s on 16 vCPUs (Intel Xeon).", "r²SCAN+SOC single point with density of states (16 atoms, 96 k-points, 768-point k-mesh for the density of states): 41 s on 16 vCPUs (AMD EPYC).", "Together these used 1.9 vCPU-hours."]}}